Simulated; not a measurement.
{"formula": "YAlSe3", "space_group": "Cmc2_1", "property": "electric field gradients and quadrupole couplings", "method": {"name": "r²SCAN+rVV10", "program": "dft", "known_error": "In our tests on 74 crystals, 83 quadrupole couplings of various elements lay typically 10% from the measured ones, and within 25% four times in five, though small ones can be far off."}, "notes": ["The gradients are for atoms at rest. Vzz is the tensor's principal value of largest size. A coupling is the size of eQVzz/h, for the isotope's tabulated quadrupole moment Q (Stone, IAEA, INDC(NDS)-0833, 2021). A site's number counts its element's sites in the structure's order.", "The remaining notes are on the crystal's structure and ground state.", "The gap in r²SCAN+rVV10 is typically 20 to 30% too narrow, by our tests."], "structure": {"cell": {"a": 3.997, "b": 20.787, "c": 6.602}, "sites": [["Y", "4a", 0, 0.1655, 0], ["Al", "4a", 0, 0.3886, 0.0721], ["Se", "4a", 0, 0.061, 0.7125], ["Se", "4a", 0, 0.283, 0.231], ["Se", "4a", 0, 0.3963, 0.718]], "relaxed_in": "r²SCAN+rVV10", "starting_structure": "a calculated one from the Alexandria database"}, "values": {"sites": {"Y": {"Vzz_1e21_V_per_m2": 2.8, "asymmetry": 0.65}, "Al": {"Vzz_1e21_V_per_m2": 1.15, "asymmetry": 0.52, "Vzz_axis": "at 84° to its shortest bond (to Se)", "isotope": "27Al", "quadrupole_coupling_size_MHz": 4.09, "highest_NQR_line_MHz": 1.17}, "Se1": {"Vzz_1e21_V_per_m2": 16.5, "asymmetry": 0.65}, "Se2": {"Vzz_1e21_V_per_m2": 10.1, "asymmetry": 0.78}, "Se3": {"Vzz_1e21_V_per_m2": 14.8, "asymmetry": 0.19}}}, "ground_state": {"method": "r²SCAN+rVV10", "program": "dft", "energy_above_hull_meV_per_atom": 24, "magnetic_order": "none"}, "notes_on_the_results": {"notes": ["By Löwdin's projections, Al's p orbital along the axis of Vzz holds 0.52 electrons, and the two across it 0.57 each on average. These counts move charge from anions to cations, so they compare only between sites with like neighbours, and to about 0.03 electron. In our tests an imbalance of under 0.2 electron followed the gradient poorly.", "The remaining notes are on the crystal's structure and ground state.", "The crystal's relaxation began in space group Cm with 10 atoms in the primitive cell, and ended within 0.03 Å of the higher symmetry of space group Cmc2_1."]}, "run_times": {"this_property": ["r²SCAN+rVV10 single point with electric field gradients (10 atoms, 144 k-points): 12 s on 16 vCPUs (AMD EPYC).", "r²SCAN+rVV10 single point (10 atoms, 144 k-points): 17 s on 16 vCPUs (AMD EPYC).", "Together these used 7.7 vCPU-minutes."]}}